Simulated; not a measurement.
{"formula": "La2CoCu", "space_group": "Amm2", "property": "Bader charges", "method": {"name": "r²SCAN, with Bader's analysis of the density", "program": "our DFT code", "known_error": "In our tests on over 100 crystals, our DFT code's and VASP's mean charges of an element differed by 0.01 e in the median, and by about 0.3 e at most, in perchlorates, where our DFT code's match a calculation with all the electrons."}, "notes": ["A Bader charge is not an oxidation state: in a salt it's usually smaller, and in an alloy it also counts how the atoms share the space.", "Our own script averages the atoms' charges, and gives any maximum of the density on a bond between two like atoms of a non-metal or metalloid to those atoms.", "Electrons between the atoms, as in an electride, count as an atom's unless the density has a maximum there.", "The remaining notes are on the crystal's structure and ground state.", "r²SCAN puts the magnetic metals Cr, Fe and Co too low in energy beside many of their compounds, so one that has been made can seem unstable, most of all where that element is among its competing phases.", "r²SCAN can give a metal moments that are too large, or that the real one lacks, and can choose the wrong order."], "structure": {"cell": {"a": 4.611, "b": 3.833, "c": 10.863}, "sites": [["La", "2a", 0, 0, 0], ["La", "2b", 0.5, 0, 0.2775], ["Co", "2a", 0, 0, 0.713], ["Cu", "2b", 0.5, 0, 0.5729]], "relaxed_in": "r²SCAN", "starting_structure": "a calculated one from the Alexandria database"}, "values": {"mean_charges_e": {"La": 1.09, "Co": -1.12, "Cu": -1.05}, "mean_basin_volumes_Å3": {"La": 25.2, "Co": 23.3, "Cu": 22.4}}, "ground_state": {"method": "r²SCAN", "program": "our DFT code", "energy_above_hull_meV_per_atom": 97, "magnetic_order": "antiferromagnetic"}, "run_times": {"this_property": ["Our DFT code, r²SCAN single point with Bader charges (8 atoms, 640 k-points, spin-polarised): 80 s on 16 vCPUs (Intel Xeon)."]}}